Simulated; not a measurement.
{"material": "amorphous In₃₄Sn₃₄Zn₃₂ oxide", "nominal_atomic_percent": {"In": 13.55, "O": 60.16, "Sn": 13.55, "Zn": 12.75}, "how_its_cells_were_made": "The learned potential PET-MAD-S 1.6 cooled 6 melts of about 102 atoms (starting temperature 3300 to 3900 K) at 72 to 240 K/ps, with its pressure corrected to DFT's, to 45% of their starting temperature, and then to 300 K in a few ps. VASP, in r²SCAN+rVV10 without spin, then relaxed each glass's atoms and volume at 0 K. Springs kept the hot anions from pairing. So fast a quench leaves more disorder than a real glass has, and the composition may really crystallise or unmix.", "cell": "Number 4 of 6. One cell's values scatter about the glass's.", "atoms_in_the_cell": {"In": 14, "O": 62, "Sn": 14, "Zn": 13}, "structure": {"method": "A learned potential's quench, last relaxed in r²SCAN+rVV10 by our DFT code.", "cubic_cell_side_angstrom": 10.901, "positions_angstrom": {"In": [[4.22, 4.71, 4.88], [4.62, 7.29, 9.77], [1.68, 3.59, 2.29], [5.86, 8.67, 6.38], [2.09, 7.07, 2.01], [0.38, 10.64, 7.7], [8.96, 2.47, 9.12], [6.27, 10.77, 8.94], [0.28, 5.58, 4.78], [9.61, 6.66, 1.13], [6.24, 2.19, 4.22], [10.47, 8.4, 3.86], [6.72, 1.6, 1.13], [7.6, 5.77, 4.53]], "O": [[9.32, 8.5, 2.06], [5.01, 5.37, 3.1], [3.78, 8.22, 6.28], [2.2, 8.39, 0.42], [3.52, 2.79, 1.89], [1.65, 8.72, 8.22], [10.82, 3.95, 1.45], [2.13, 4.58, 4.12], [6.1, 7.74, 8.41], [5.28, 6.32, 0.61], [3.23, 3.38, 9.64], [5.33, 1.02, 10.53], [6.91, 9.71, 4.75], [2.85, 6.45, 9.08], [2.01, 10.58, 6.31], [0.2, 3.84, 5.91], [8.68, 6.64, 8.11], [7.12, 7.31, 3.22], [0.12, 0.51, 1.34], [7.91, 7.05, 10.77], [9.1, 4.39, 4.2], [0.25, 6.59, 2.77], [6.27, 4.07, 5.29], [0.37, 6.26, 7.37], [4.65, 10.66, 7.5], [9.35, 10.18, 4.07], [0.62, 3.89, 9.13], [5.5, 0.92, 2.74], [3.55, 7.85, 3.29], [1.22, 9.61, 3.46], [5.94, 3.59, 0.38], [3.1, 10.8, 1.55], [10.38, 0.98, 9.26], [7.29, 2.89, 2.64], [8.72, 3.68, 7.29], [4.78, 2.64, 7.46], [3.9, 10.7, 4.61], [6.95, 1.98, 8.72], [10.0, 1.05, 6.44], [8.75, 4.4, 9.9], [3.26, 5.34, 6.59], [7.3, 9.91, 7.32], [6.01, 4.87, 9.04], [2.05, 0.3, 9.56], [8.26, 5.11, 1.63], [8.71, 1.99, 0.34], [9.87, 2.04, 3.69], [7.61, 1.62, 5.65], [5.84, 9.07, 1.81], [9.96, 9.37, 6.72], [2.16, 2.22, 7.07], [8.0, 10.88, 1.68], [7.97, 10.04, 9.93], [6.39, 6.67, 5.92], [0.01, 6.33, 10.35], [9.5, 6.92, 5.0], [4.11, 2.39, 4.82], [10.76, 9.45, 10.47], [4.59, 9.37, 9.91], [1.67, 1.7, 3.63], [1.4, 7.51, 5.31], [2.58, 5.27, 1.1]], "Sn": [[7.12, 5.23, 10.81], [8.52, 10.6, 5.88], [9.45, 2.79, 5.56], [7.63, 9.34, 2.87], [3.54, 1.14, 3.06], [10.11, 5.3, 8.73], [2.28, 7.03, 7.16], [2.62, 9.15, 4.84], [5.19, 2.88, 9.49], [5.31, 7.26, 2.45], [3.64, 1.03, 6.37], [1.52, 10.31, 0.44], [9.16, 3.35, 2.28], [9.41, 10.89, 0.16]], "Zn": [[0.95, 7.89, 9.81], [3.21, 9.88, 8.61], [6.78, 6.0, 7.66], [1.62, 2.8, 5.23], [0.06, 0.47, 3.34], [1.44, 2.13, 9.17], [7.9, 8.22, 9.25], [9.79, 7.54, 6.82], [1.92, 4.97, 10.2], [6.75, 3.07, 6.99], [3.09, 3.86, 7.73], [4.43, 4.44, 1.43], [4.73, 10.21, 0.73]]}}, "density": {"method": "The volume that VASP's r²SCAN+rVV10 gave after the learned potential's quench.", "known_error": "It was 4% from the measured density (root mean square) in 45 oxide glasses and dense films.", "g_per_cm3": 6.55}, "thermal_conductivity": {"method": "Calculated by the harmonic theory of Allen and Feldman, in r²SCAN+rVV10 without spin, by our plane-wave PAW DFT code. That relaxed the cell's atoms again at its volume, to 0.003 eV/Å, and found its force constants by perturbation theory, at 500 eV and Γ. They were interpolated to 4×4×4 wavevectors, with the long-ranged forces of the Born charges. A mode's diffusivity sums its couplings to the others by the heat flux, and we gave that sum's delta function a Gaussian's standard deviation of 0.97 meV, which is four spacings of the lower half of the modes. The modes have Bose–Einstein statistics, and the structure is frozen at every temperature. Anharmonicity, the long free paths of sound waves, any electrons' heat and a film's interfaces are left out.", "known_error": "It usually reads low, and it failed its check on films. For about 55 bulk oxide glasses at room temperature, it gave a median 0.8 of the measured value, and 0.65 to 1.1 for eight in ten. About a quarter of those were measured as diffusivities, which we multiplied by our own heat capacities. For 19 oxide and nitride films the median was 0.8 too, but that range was 0.5 to 1.6, and it predicted the changes between one laboratory's films no better than assuming none. In–Zn and In–Ga–Zn oxides read 0.45 to 0.75, and no oxide of Hf or Zr could be checked. Other temperatures are nearly unchecked, and the cold values can be much lower still, as Si₃N₄'s was at 100 K.", "cautions": ["Some of these results are doubtful; see the notes after them."], "at_300_k_w_per_m_k": 0.805, "along_x_y_and_z_at_300_k_w_per_m_k": [0.805, 0.839, 0.77], "by_temperature_w_per_m_k": {"100 K": 0.459, "150 K": 0.596, "200 K": 0.692, "250 K": 0.759, "300 K": 0.805, "400 K": 0.86, "500 K": 0.891, "600 K": 0.908}, "notes_on_the_results": {"cautions": ["In this cell, some interpolated modes away from Γ are imaginary, and are left out."]}}, "dielectric_response": {"method": "Perturbation theory in r²SCAN+rVV10 by our DFT code, on a shifted 2×2×2 mesh, with the ions' part from the harmonic modes at Γ. One soft mode can dominate that part in a cell.", "known_error": "These weren't themselves checked against measurements. In 356 oxide cells both constants were a median 2% above those of a method in VASP, whose static constant erred by about 25% against measured oxides. That one was 1.6 to 1.8 times too high for five of nine films with much La or Zr, and only 0.4 to 0.6 of the four highest measured constants, those of Nb₂O₅, SrTa₂O₆, LaLuO₃ and a bismuth borate.", "electronic_dielectric_constant": 4.43, "static_dielectric_constant": 17.2, "mean_born_charges_e": {"In": 3.28, "O": -2.11, "Sn": 4.03, "Zn": 2.18}}, "notes_on_the_results": {"remarks": ["1 of the 6 melts showed Bragg peaks at first, and ended amorphous only when cooled again, faster."]}, "run_times": ["r²SCAN+rVV10 relaxation, perturbation theory with a field and Allen–Feldman sums in our DFT code (103 atoms): 711 s on 16 vCPUs (AMD EPYC)."]}